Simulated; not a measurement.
{"formula": "Cs4AuICl2", "space_group": "I4/mmm", "property": "spin–orbit splittings at the band edges", "method": {"name": "r²SCAN with spin–orbit coupling", "program": "dft", "known_error": "In our tests on 11 semiconductors with no atom heavier than tellurium, r²SCAN's split-off energies were typically 5% under the measured ones (in Carrier and Wei, arXiv:cond-mat/0403409), while its gaps are usually too narrow, and its spin splittings have had only one test against measurement (Sakano et al., arXiv:1205.3005)."}, "notes": ["The bands, and so the gap, were made self-consistent with spin–orbit coupling, with no atom moved.", "The crystal has an inversion, which with time reversal keeps every level twofold, so no band's spins are split.", "Coordinates of k are in the reciprocal axes of the conventional cell.", "The remaining notes are on the crystal's structure and ground state.", "In our tests on compounds of Rh, Ir, Pd, Pt or Au with oxygen or a halogen, the gap in r²SCAN+rVV10 was typically 30 to 50% narrower than HSE06's, which may itself be too wide.", "With spin–orbit coupling a gap in r²SCAN+rVV10 is usually too narrow, so it needn't be nearer the real one than the gap without."], "values": {"r²SCAN_gap_without_the_coupling_eV": 3.69, "r²SCAN_gap_with_the_coupling_eV": 3.42, "valence_top_at": "zone-boundary point k = (0.5, 0.5, 0.5)", "conduction_bottom_at": "zone-boundary point k = (0.5, 0.5, 0.5)", "valence_spin_splitting_meV": 0, "valence_spin_splitting_coefficient_α_eV_Å": 0, "conduction_spin_splitting_meV": 0, "conduction_spin_splitting_coefficient_α_eV_Å": 0}, "structure": {"cell": {"a": 7.22, "c": 14.357}, "sites": [["Cs", "4c", 0, 0.5, 0], ["Cs", "4e", 0, 0, 0.2408], ["Au", "2a", 0, 0, 0], ["I", "2b", 0, 0, 0.5], ["Cl", "4d", 0, 0.5, 0.25]], "relaxed_in": "r²SCAN+rVV10", "starting_structure": "a calculated one from the Alexandria database"}, "ground_state": {"method": "r²SCAN+rVV10", "program": "dft", "energy_above_hull_meV_per_atom": 90, "magnetic_order": "none"}, "notes_on_the_results": {"notes": ["Without the coupling, the conduction edge at the zone-boundary point k = (0.5, 0.5, 0) has three levels within 434 meV. With it, the second pair of levels there lies 381 meV higher than the first, and the third 720 meV higher. The closest fit to one threefold level has a split-off energy of 458 meV. That doesn't count as a value, since levels so far apart may be unrelated, and fit by chance.", "Without the coupling, the valence edge isn't a threefold level that lies clear of the other bands, so it gets no split-off energy."]}, "run_times": {"this_property": ["r²SCAN single point, 2 runs (8 atoms): 10 s (32 k-points) and 14 s (5×5×5 k-mesh) on 4 vCPUs (Intel Xeon).", "r²SCAN single point with band energies, 4 runs (8 atoms, 32 k-points): from 12 s (bands at 6 k-points) to 24 s (bands at 41 k-points) on 4 vCPUs (Intel Xeon), summing to 70 s.", "r²SCAN+SOC single point with band energies (8 atoms, 32 k-points, with a search for the band edges over many further k-points): 24 s on 16 vCPUs (Intel Xeon).", "Together these used 13 vCPU-minutes."]}}